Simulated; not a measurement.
{"material": "ZnS₀.₉₃₇₅Te₀.₀₆₂₅/AlP on Al₀.₉₃₇₅Ga₀.₀₆₂₅P(110)", "family": "junctions between semiconductors of different families", "design": {"substrate": "Al0.9375Ga0.0625P", "face": "110", "first": "ZnS0.9375Te0.0625", "second": "AlP"}, "junction": "ZnS₀.₉₃₇₅Te₀.₀₆₂₅/AlP on Al₀.₉₃₇₅Ga₀.₀₆₂₅P(110)", "substrate": "Al0.9375Ga0.0625P", "face": "110", "method": "VASP. Each layer is strained to the substrate's lattice and relaxed in r²SCAN+rVV10. Its band edges are HSE06's, plus the shift that spin–orbit coupling gives the valence edge in r²SCAN. A superlattice of the two, relaxed in r²SCAN, lines them up. An alloy's conduction edge is the centre of its lowest unfolded valley. Its valence edge comes from the centre of its cell's three top levels, split again by the standard three-band formula, with its parents' calculated splitting under this strain and the cell's own strength of spin–orbit coupling.", "check_against_measurements": {"summary": "Against 14 measured junctions between families, the barrier for holes missed by 0.38 eV on average and by up to 0.75. Ten have germanium or its tin alloy as one side, six of them from one laboratory, and all ten steps came out too large in size. Only two join a III–V to a II–VI, and both came out about 0.2 eV too small. The other two, with silicon and copper chloride, came out 0.6 eV too small, and silicon-rich layers were left out of these rules after that was seen. Ten were measured on (001), where the offset depends on the interface's make-up, and all were calculated on (110). Barriers for electrons missed by 0.34 on average, their changes were no better than predicting none, and the gaps weren't scored.", "properties": {"barrier for holes": {"bar": "missed, with values 0.38 eV off on average against a bar of 0.34, though its error in a change is 0.17 where predicting no change has 0.49", "least_change_taken_as_resolved": "0.65 eV"}}, "failed": {"barrier for electrons": "an error in a change of 0.34 eV, against a bar of 0.17 and 0.33 for predicting no change"}}, "limits": "The atoms are at rest and the interfaces abrupt. Each layer is taken as coherent and uniform, whether or not it could be grown so. This method's gaps are mostly too small, by up to about 0.3 eV in cubic III–V compounds, 0.5 in cubic II–VI ones and 0.9 in ZnO, so it can close a narrow gap that is really open. Real interfaces between families mix and dope each other, which is left out. Against the centre of the top levels in cells of 256 atoms, in r²SCAN without spin–orbit coupling, an alloy's valence edge was mostly within 0.04 eV, but up to 0.12 too low in alloys of very unlike anions, whose highest, partly localised level lay up to 0.18 above it. The small cell also mixes the valleys, so the conduction edge can lie 0.3 eV above the cell's lowest level, and is then uncertain by about 0.1.", "definition": "A barrier is the step in energy that a carrier meets in passing from the first layer into the second, as the mean of the superlattice's two interfaces. For electrons it is the second layer's conduction edge less the first's, and for holes the first layer's valence edge less the second's.", "barriers_eV": {"HSE06": {"electrons": -0.295, "holes": -0.302}, "HSE06 with spin–orbit coupling": {"electrons": -0.295, "holes": -0.232}}, "alignment_as_calculated": "of type I, with both carriers in the second layer, though its smaller barrier is near enough to zero for the method's error to change the type", "first_layer": {"material": "ZnS0.9375Te0.0625", "cell": "one special quasirandom structure of 32 atoms", "unstrained_a_by_Vegards_law_A": 5.416, "mean_strain_in_plane_percent": 0.85, "strain_along_growth_axis_percent": -0.63, "mean_tensile_stress_in_plane_GPa": 1.2, "mean_bond_lengths_A": {"Zn–S": 2.342, "Zn–Te": 2.551}, "band_gap_eV": {"HSE06": 2.865, "HSE06 with spin–orbit coupling": 2.776}, "HSE06_valleys_above_conduction_edge_eV": {"Γ": [0.0], "X": [1.06, 1.06, 1.07], "L": [1.13, 1.13, 1.26, 1.26], "Δ": [1.19, 1.19, 1.2]}, "splitting_of_top_two_valence_bands_from_its_parents_under_this_strain_eV": 0.058, "small_cells_own_highest_level_above_the_valence_edge_eV": 0.064, "structure_before_relaxing": {"cell_A": [[7.724, 0.0, 0.0], [0.0, 10.924, 0.0], [0.0, 0.0, 7.621]], "symbols": ["Zn", "S", "Zn", "S", "Zn", "S", "Zn", "S", "Zn", "S", "Zn", "S", "Zn", "S", "Zn", "S", "Zn", "S", "Zn", "S", "Zn", "S", "Zn", "S", "Zn", "S", "Zn", "S", "Zn", "S", "Zn", "Te"], "positions_A": [[0.0, 0.0, 0.953], [0.0, 1.366, 2.858], [1.931, 2.731, 2.858], [1.931, 4.096, 0.953], [0.0, 0.0, 4.763], [0.0, 1.366, 6.668], [1.931, 2.731, 6.668], [1.931, 4.096, 4.763], [0.0, 5.462, 0.953], [0.0, 6.828, 2.858], [1.931, 8.193, 2.858], [1.931, 9.558, 0.953], [0.0, 5.462, 4.763], [0.0, 6.828, 6.668], [1.931, 8.193, 6.668], [1.931, 9.558, 4.763], [3.862, 0.0, 0.953], [3.862, 1.366, 2.858], [5.793, 2.731, 2.858], [5.793, 4.096, 0.953], [3.862, 0.0, 4.763], [3.862, 1.366, 6.668], [5.793, 2.731, 6.668], [5.793, 4.096, 4.763], [3.862, 5.462, 0.953], [3.862, 6.828, 2.858], [5.793, 8.193, 2.858], [5.793, 9.558, 0.953], [3.862, 5.462, 4.763], [3.862, 6.828, 6.668], [5.793, 8.193, 6.668], [5.793, 9.558, 4.763]]}, "structure_after_relaxing": {"cell_A": [[7.724, 0.0, 0.0], [0.0, 10.924, 0.0], [0.0, 0.0, 7.611]], "symbols": ["Zn", "S", "Zn", "S", "Zn", "S", "Zn", "S", "Zn", "S", "Zn", "S", "Zn", "S", "Zn", "S", "Zn", "S", "Zn", "S", "Zn", "S", "Zn", "S", "Zn", "S", "Zn", "S", "Zn", "S", "Zn", "Te"], "positions_A": [[0.005, -0.008, 0.951], [0.023, 1.419, 2.823], [1.931, 2.765, 2.837], [1.931, 4.106, 0.951], [0.147, 0.131, 4.757], [0.023, 1.419, 6.691], [1.931, 2.765, 6.676], [1.931, 4.106, 4.757], [0.015, 5.415, 0.951], [0.029, 6.788, 2.833], [1.931, 8.186, 2.848], [1.931, 9.564, 0.951], [-0.001, 5.447, 4.757], [0.029, 6.788, 6.681], [1.931, 8.186, 6.665], [1.931, 9.561, 4.757], [3.857, -0.008, 0.951], [3.839, 1.419, 2.823], [5.793, 2.732, 2.855], [5.793, 4.1, 0.951], [3.715, 0.131, 4.757], [3.839, 1.419, 6.691], [5.793, 2.732, 6.659], [5.793, 4.102, 4.757], [3.847, 5.415, 0.951], [3.833, 6.788, 2.833], [5.793, 8.05, 2.712], [5.793, 9.567, 0.951], [3.863, 5.447, 4.757], [3.833, 6.788, 6.681], [5.793, 8.05, 6.801], [5.793, 9.57, 4.757]]}}, "second_layer": {"material": "AlP", "cell": "four atoms", "unstrained_a_by_Vegards_law_A": 5.463, "mean_strain_in_plane_percent": -0.02, "strain_along_growth_axis_percent": 0.01, "mean_tensile_stress_in_plane_GPa": -0.1, "mean_bond_lengths_A": {"Al–P": 2.365}, "band_gap_eV": {"HSE06": 2.268, "HSE06 with spin–orbit coupling": 2.248}, "HSE06_valleys_above_conduction_edge_eV": {"X": [0.0, 0.0, 0.0], "Δ": [0.17, 0.17, 0.17], "L": [1.38, 1.38, 1.37, 1.37], "Γ": [1.94]}, "r2SCAN_splitting_of_top_two_valence_bands_eV": 0.001, "structure_before_relaxing": {"cell_A": [[3.862, 0.0, 0.0], [0.0, 5.462, 0.0], [0.0, 0.0, 3.863]], "symbols": ["Al", "P", "Al", "P"], "positions_A": [[0.0, 0.0, 0.966], [0.0, 1.366, 2.898], [1.931, 2.731, 2.898], [1.931, 4.096, 0.966]]}, "structure_after_relaxing": {"cell_A": [[3.862, 0.0, 0.0], [0.0, 5.462, 0.0], [0.0, 0.0, 3.863]], "symbols": ["Al", "P", "Al", "P"], "positions_A": [[0.0, 0.0, 0.966], [0.0, 1.366, 2.898], [1.931, 2.731, 2.898], [1.931, 4.096, 0.966]]}}, "superlattice_before_relaxing": {"cell_A": [[7.724, 0.0, 0.0], [0.0, 10.924, 0.0], [0.0, 0.0, 30.675]], "symbols": ["Zn", "S", "Zn", "S", "Zn", "S", "Zn", "S", "Zn", "S", "Zn", "S", "Zn", "S", "Zn", "S", "Zn", "S", "Zn", "S", "Zn", "S", "Zn", "S", "Zn", "S", "Zn", "S", "Zn", "S", "Zn", "Te", "Zn", "S", "Zn", "S", "Zn", "S", "Zn", "S", "Zn", "S", "Zn", "S", "Zn", "S", "Zn", "S", "Zn", "S", "Zn", "S", "Zn", "S", "Zn", "S", "Zn", "S", "Zn", "S", "Zn", "S", "Zn", "Te", "Al", "P", "Al", "P", "Al", "P", "Al", "P", "Al", "P", "Al", "P", "Al", "P", "Al", "P", "Al", "P", "Al", "P", "Al", "P", "Al", "P", "Al", "P", "Al", "P", "Al", "P", "Al", "P", "Al", "P", "Al", "P", "Al", "P", "Al", "P", "Al", "P", "Al", "P", "Al", "P", "Al", "P", "Al", "P", "Al", "P", "Al", "P", "Al", "P", "Al", "P", "Al", "P", "Al", "P", "Al", "P"], "positions_A": [[0.005, 10.916, 0.951], [0.023, 1.419, 2.823], [1.931, 2.765, 2.837], [1.931, 4.106, 0.951], [0.147, 0.131, 4.757], [0.023, 1.419, 6.691], [1.931, 2.765, 6.676], [1.931, 4.106, 4.757], [0.015, 5.415, 0.951], [0.029, 6.788, 2.833], [1.931, 8.186, 2.848], [1.931, 9.564, 0.951], [7.723, 5.447, 4.757], [0.029, 6.788, 6.681], [1.931, 8.186, 6.665], [1.931, 9.561, 4.757], [3.857, 10.916, 0.951], [3.839, 1.419, 2.823], [5.793, 2.732, 2.855], [5.793, 4.1, 0.951], [3.715, 0.131, 4.757], [3.839, 1.419, 6.691], [5.793, 2.732, 6.659], [5.793, 4.102, 4.757], [3.847, 5.415, 0.951], [3.833, 6.788, 2.833], [5.793, 8.05, 2.712], [5.793, 9.567, 0.951], [3.863, 5.447, 4.757], [3.833, 6.788, 6.681], [5.793, 8.05, 6.801], [5.793, 9.57, 4.757], [0.005, 10.916, 8.562], [0.023, 1.419, 10.434], [1.931, 2.765, 10.449], [1.931, 4.106, 8.562], [0.147, 0.131, 12.368], [0.023, 1.419, 14.302], [1.931, 2.765, 14.287], [1.931, 4.106, 12.368], [0.015, 5.415, 8.562], [0.029, 6.788, 10.444], [1.931, 8.186, 10.459], [1.931, 9.564, 8.562], [7.723, 5.447, 12.368], [0.029, 6.788, 14.292], [1.931, 8.186, 14.276], [1.931, 9.561, 12.368], [3.857, 10.916, 8.562], [3.839, 1.419, 10.434], [5.793, 2.732, 10.466], [5.793, 4.1, 8.562], [3.715, 0.131, 12.368], [3.839, 1.419, 14.302], [5.793, 2.732, 14.27], [5.793, 4.102, 12.368], [3.847, 5.415, 8.562], [3.833, 6.788, 10.444], [5.793, 8.05, 10.323], [5.793, 9.567, 8.562], [3.863, 5.447, 12.368], [3.833, 6.788, 14.292], [5.793, 8.05, 14.413], [5.793, 9.57, 12.368], [0.0, 0.0, 16.188], [0.0, 1.366, 18.12], [1.931, 2.731, 18.12], [1.931, 4.096, 16.188], [0.0, 0.0, 20.051], [0.0, 1.366, 21.983], [1.931, 2.731, 21.983], [1.931, 4.096, 20.051], [0.0, 0.0, 23.915], [0.0, 1.366, 25.846], [1.931, 2.731, 25.846], [1.931, 4.096, 23.915], [0.0, 0.0, 27.778], [0.0, 1.366, 29.71], [1.931, 2.731, 29.71], [1.931, 4.096, 27.778], [0.0, 5.462, 16.188], [0.0, 6.828, 18.12], [1.931, 8.193, 18.12], [1.931, 9.558, 16.188], [0.0, 5.462, 20.051], [0.0, 6.828, 21.983], [1.931, 8.193, 21.983], [1.931, 9.558, 20.051], [0.0, 5.462, 23.915], [0.0, 6.828, 25.846], [1.931, 8.193, 25.846], [1.931, 9.558, 23.915], [0.0, 5.462, 27.778], [0.0, 6.828, 29.71], [1.931, 8.193, 29.71], [1.931, 9.558, 27.778], [3.862, 0.0, 16.188], [3.862, 1.366, 18.12], [5.793, 2.731, 18.12], [5.793, 4.096, 16.188], [3.862, 0.0, 20.051], [3.862, 1.366, 21.983], [5.793, 2.731, 21.983], [5.793, 4.096, 20.051], [3.862, 0.0, 23.915], [3.862, 1.366, 25.846], [5.793, 2.731, 25.846], [5.793, 4.096, 23.915], [3.862, 0.0, 27.778], [3.862, 1.366, 29.71], [5.793, 2.731, 29.71], [5.793, 4.096, 27.778], [3.862, 5.462, 16.188], [3.862, 6.828, 18.12], [5.793, 8.193, 18.12], [5.793, 9.558, 16.188], [3.862, 5.462, 20.051], [3.862, 6.828, 21.983], [5.793, 8.193, 21.983], [5.793, 9.558, 20.051], [3.862, 5.462, 23.915], [3.862, 6.828, 25.846], [5.793, 8.193, 25.846], [5.793, 9.558, 23.915], [3.862, 5.462, 27.778], [3.862, 6.828, 29.71], [5.793, 8.193, 29.71], [5.793, 9.558, 27.778]]}, "superlattice_after_relaxing": {"cell_A": [[7.724, 0.0, 0.0], [0.0, 10.924, 0.0], [0.0, 0.0, 30.675]], "symbols": ["Zn", "S", "Zn", "S", "Zn", "S", "Zn", "S", "Zn", "S", "Zn", "S", "Zn", "S", "Zn", "S", "Zn", "S", "Zn", "S", "Zn", "S", "Zn", "S", "Zn", "S", "Zn", "S", "Zn", "S", "Zn", "Te", "Zn", "S", "Zn", "S", "Zn", "S", "Zn", "S", "Zn", "S", "Zn", "S", "Zn", "S", "Zn", "S", "Zn", "S", "Zn", "S", "Zn", "S", "Zn", "S", "Zn", "S", "Zn", "S", "Zn", "S", "Zn", "Te", "Al", "P", "Al", "P", "Al", "P", "Al", "P", "Al", "P", "Al", "P", "Al", "P", "Al", "P", "Al", "P", "Al", "P", "Al", "P", "Al", "P", "Al", "P", "Al", "P", "Al", "P", "Al", "P", "Al", "P", "Al", "P", "Al", "P", "Al", "P", "Al", "P", "Al", "P", "Al", "P", "Al", "P", "Al", "P", "Al", "P", "Al", "P", "Al", "P", "Al", "P", "Al", "P", "Al", "P", "Al", "P"], "positions_A": [[0.005, 10.923, 0.883], [0.028, 1.344, 2.827], [1.931, 2.696, 2.812], [1.931, 4.051, 0.9], [0.145, 0.045, 4.75], [0.022, 1.333, 6.686], [1.931, 2.682, 6.665], [1.931, 4.025, 4.741], [0.006, 5.442, 0.841], [0.032, 6.691, 2.823], [1.931, 8.085, 2.847], [1.931, 9.505, 0.959], [7.724, 5.366, 4.75], [0.028, 6.706, 6.677], [1.931, 8.102, 6.66], [1.931, 9.475, 4.746], [3.857, 10.923, 0.883], [3.834, 1.344, 2.827], [5.793, 2.643, 2.855], [5.793, 4.043, 0.942], [3.717, 0.045, 4.75], [3.84, 1.333, 6.686], [5.793, 2.646, 6.652], [5.793, 4.021, 4.749], [3.856, 5.442, 0.841], [3.83, 6.691, 2.823], [5.793, 7.945, 2.652], [5.793, 9.504, 0.89], [3.863, 5.366, 4.75], [3.835, 6.706, 6.677], [5.793, 7.976, 6.768], [5.793, 9.479, 4.702], [0.003, 10.834, 8.559], [0.023, 1.332, 10.439], [1.931, 2.683, 10.443], [1.931, 4.022, 8.553], [0.145, 0.032, 12.367], [0.024, 1.366, 14.302], [1.931, 2.786, 14.378], [1.931, 4.019, 12.367], [0.011, 5.331, 8.558], [0.029, 6.703, 10.445], [1.931, 8.101, 10.444], [1.931, 9.483, 8.552], [7.724, 5.356, 12.367], [0.026, 6.732, 14.302], [1.931, 8.195, 14.342], [1.931, 9.471, 12.349], [3.859, 10.834, 8.559], [3.839, 1.332, 10.439], [5.793, 2.645, 10.465], [5.793, 4.011, 8.556], [3.718, 0.032, 12.367], [3.838, 1.366, 14.302], [5.793, 2.752, 14.345], [5.793, 4.018, 12.357], [3.851, 5.331, 8.558], [3.834, 6.703, 10.445], [5.793, 7.971, 10.321], [5.793, 9.481, 8.547], [3.863, 5.356, 12.367], [3.836, 6.732, 14.302], [5.793, 8.061, 14.53], [5.793, 9.469, 12.384], [0.005, 0.034, 16.208], [-0.002, 1.437, 18.113], [1.931, 2.8, 18.149], [1.931, 4.156, 16.237], [0.0, 0.077, 20.054], [0.001, 1.445, 21.984], [1.931, 2.81, 21.999], [1.931, 4.173, 20.072], [0.001, 0.078, 23.914], [0.001, 1.444, 25.843], [1.931, 2.809, 25.856], [1.931, 4.174, 23.928], [0.001, 0.083, 27.775], [-0.002, 1.415, 29.713], [1.931, 2.745, 29.674], [1.931, 4.172, 27.792], [0.007, 5.481, 16.24], [-0.003, 6.915, 18.118], [1.931, 8.281, 18.125], [1.931, 9.616, 16.179], [0.001, 5.54, 20.051], [0.001, 6.903, 21.985], [1.931, 8.27, 21.995], [1.931, 9.636, 20.064], [0.001, 5.538, 23.914], [0.001, 6.903, 25.842], [1.931, 8.27, 25.861], [1.931, 9.635, 23.927], [0.001, 5.544, 27.775], [-0.002, 6.891, 29.703], [1.931, 8.225, 29.695], [1.931, 9.638, 27.8], [3.857, 0.034, 16.208], [3.864, 1.437, 18.113], [5.793, 2.81, 18.13], [5.793, 4.155, 16.198], [3.862, 0.077, 20.054], [3.861, 1.445, 21.984], [5.793, 2.81, 21.995], [5.793, 4.173, 20.063], [3.862, 0.078, 23.914], [3.862, 1.444, 25.843], [5.793, 2.809, 25.861], [5.793, 4.174, 23.928], [3.862, 0.083, 27.775], [3.865, 1.415, 29.713], [5.793, 2.755, 29.693], [5.793, 4.174, 27.801], [3.856, 5.481, 16.24], [3.865, 6.915, 18.118], [5.793, 8.289, 18.169], [5.793, 9.622, 16.242], [3.862, 5.54, 20.051], [3.862, 6.903, 21.985], [5.793, 8.267, 22.008], [5.793, 9.64, 20.095], [3.862, 5.538, 23.914], [3.862, 6.903, 25.842], [5.793, 8.267, 25.85], [5.793, 9.638, 23.928], [3.861, 5.544, 27.775], [3.864, 6.891, 29.703], [5.793, 8.228, 29.65], [5.793, 9.643, 27.771]]}, "run_times": ["r²SCAN+rVV10 relaxation of a strained layer in VASP, 2 runs (4 to 32 atoms): 49 to 2,726 s each on 16 vCPUs (AMD EPYC).", "r²SCAN and HSE06 levels of a strained layer in VASP, 2 runs (4 to 32 atoms): 29 to 1,850 s each on 16 vCPUs (AMD EPYC, Intel Xeon).", "r²SCAN levels of a strained layer, without and with spin–orbit coupling, in VASP, 2 runs (4 to 32 atoms): 29 to 1,151 s each on 16 vCPUs (AMD EPYC, Intel Xeon).", "r²SCAN relaxation of the superlattice in VASP (128 atoms): 3,266 s on 60 vCPUs (AMD EPYC)."]}